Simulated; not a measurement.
{"formula": "Ta6Mo", "space_group": "I4/mmm", "property": "relaxed structure and formation energy", "method": {"name": "r²SCAN", "program": "dft", "known_error": "On alloys and other crystals with few anions or none in our tests, it missed measured formation enthalpies by 0.05 eV per atom and volumes by 1.5% on average. Its competing phases and elements may have used any of our builds. Put on one zero, their energies agreed within 0.13 meV per atom in nine of ten, but about one magnetic run in fifty ended in another state."}, "notes": ["A learned potential took the relaxation's first steps, and DFT finished it. No distortion of lower symmetry was looked for, except any that an order of spins or orbitals brings, so the crystal may be unstable against one.", "The values with spin–orbit coupling rest on a further run, with no atom moved. All the others leave it out.", "The hull is built from a list of measured and predicted phases of these elements, in the same method. Most of those were relaxed by a learned potential and then loosely by DFT, which in a few left the potential's cell as it was.", "In our tests the cohesive energies of 22 transition metals missed by 0.4 eV per atom on average, and a compound carries its elements' errors in proportion.", "The states at the Fermi level are averaged over about 0.1 eV.", "A label such as Ta1 counts that element's sites, in the structure's order.", "The formation energy is relative to bcc Ta and bcc Mo."], "values": {"formation_energy_eV_per_atom": -0.059, "energy_above_hull_meV_per_atom": 16, "cohesive_energy_eV_per_atom": 7.68, "band_gap_eV": 0.0, "states_at_fermi_level_per_eV_per_atom": 1.11, "unenhanced_sommerfeld_coefficient_mJ_per_K2_per_mol_of_atoms": 2.63, "density_g_per_cm3": 15.88, "volume_Å3_per_atom": 17.65, "magnetic_order": "none", "formation_energy_with_spin_orbit_eV_per_atom": -0.062, "band_gap_with_spin_orbit_eV": 0.0, "states_at_fermi_level_with_spin_orbit_per_eV_per_atom": 1.13, "dimensions_of_bonding": 3, "is_polar": false, "nearest_neighbours_Å": {"Ta–Mo": 2.79, "Ta–Ta": 2.85}, "neighbours": {"Ta1": "13 Ta (8 at 2.85 to 2.88 and 5 at 3.27 to 3.34 Å) and 1 Mo at 3.28 Å", "Ta2": "14 Ta (8 at 2.85 and 6 at 3.27 to 3.39 Å)", "Ta3": "4 Mo at 2.79 Å and 10 Ta at 2.88 to 3.39 Å", "Mo": "10 Ta (8 at 2.79 and 2 at 3.28 Å) and 4 Mo at 3.27 Å"}, "lowest_mixture_of_other_formulas": [{"formula": "Ta5Mo2", "space_group": "C2/m", "share_of_atoms": 0.5, "formation_energy_eV_per_atom": -0.141, "structure_is_from": "Alexandria"}, {"formula": "Ta", "space_group": "P-42_1m", "share_of_atoms": 0.5, "formation_energy_eV_per_atom": -0.01, "lies_below_the_elements_reference": true, "structure_is_from": "the Materials Project"}], "energy_above_that_mixture_meV_per_atom": 16}, "structure": {"cell": {"a": 3.267, "c": 23.147}, "sites": [["Ta", "4e", 0, 0, 0.1419], ["Ta", "4e", 0, 0, 0.286], ["Ta", "4e", 0, 0, 0.4324], ["Mo", "2a", 0, 0, 0]], "relaxed_in": "r²SCAN", "before_relaxation": {"source": "a calculated one from the Alexandria database", "space_group": "I4/mmm", "cell": {"a": 3.28, "c": 23.248}, "sites": [["Ta", "4e", 0, 0, 0.1417], ["Ta", "4e", 0, 0, 0.2861], ["Ta", "4e", 0, 0, 0.4321], ["Mo", "2a", 0, 0, 0]]}}, "notes_on_the_results": {"notes": ["Another structure of this formula, one from Alexandria in space group C2/m, lies 8 meV per atom below the crystal. That structure has a formation energy of −0.067 eV per atom and 17.6 Å³ per atom, and is listed with 7 atoms in its primitive cell. On its own mesh of k-points, that structure's gap is zero in r²SCAN.", "No lower state came from starting with parallel or opposed spins."]}, "run_times": {"relaxation_and_ground_state": ["The learned potential PET-MAD, first guess at the structure, which DFT may not use (7 atoms): 15 s on 4 vCPUs (Intel Xeon).", "r²SCAN single point, 19 runs: from 4 s (7 atoms, 256 k-points, light settings) to 19 s (14 atoms, 128 k-points, spin-polarised, light settings) on 4 vCPUs (AMD EPYC), summing to 2.5 min.", "r²SCAN relaxation (7 atoms, 288 k-points, 6 steps): 8 s on 4 vCPUs (AMD EPYC).", "r²SCAN relaxation (7 atoms, 675 k-points, 5 steps): 7 s on 16 vCPUs (Intel Xeon).", "r²SCAN single point with band energies (7 atoms, 400 k-points, bands at 157 k-points): 10 s on 4 vCPUs (AMD EPYC).", "r²SCAN single point with density of states (7 atoms, 243 k-points, 1,944-point k-mesh for the density of states): 9 s on 4 vCPUs (AMD EPYC).", "r²SCAN+SOC single point with density of states (7 atoms, 243 k-points, 1,944-point k-mesh for the density of states): 20 s on 16 vCPUs (Intel Xeon).", "Together these used 20 vCPU-minutes."]}}